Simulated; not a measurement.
{"formula": "Mg3MnO4", "space_group": "Cmmm", "property": "band gap and magnetic moments under pressure", "method": {"name": "r²SCAN+U (U = 1.7 eV on Mn), from cells of slightly less and more volume with the shape and atoms relaxed, at 0 K", "program": "dft", "known_error": "In our tests of r²SCAN on nine mostly stiff crystals without moments, the gap's dE/d ln V was on average 1.0 eV from the measured one and its dE/dP 7 meV per GPa, though a soft crystal's error per GPa can be many times that, and those tests say nothing of a magnet's slopes."}, "notes": ["The remaining notes are on the crystal's structure and ground state.", "In our tests on oxides of divalent Mn or Ni, the gap in r²SCAN with a U was mostly too narrow, by up to 1.8 eV.", "r²SCAN+U can choose the wrong magnetic order, or give one to a crystal that really has none."], "structure": {"cell": {"a": 6.057, "b": 8.551, "c": 3.013}, "sites": [["Mg", "2a", 0, 0, 0], ["Mg", "4f", 0.25, 0.25, 0.5], ["Mn", "2b", 0.5, 0, 0], ["O", "4h", 0.239, 0, 0.5], ["O", "4i", 0, 0.2453, 0]], "relaxed_in": "r²SCAN+U (U = 1.7 eV on Mn)", "starting_structure": "a calculated one from the Alexandria database"}, "values": {"gap_slope_with_pressure_meV_per_GPa": 28.8, "gap_slope_with_log_volume_eV": -4.74, "least_direct_gap_slope_with_log_volume_eV": -4.74, "log_moment_slope_with_log_volume": 0.08, "hydrostatic_bulk_modulus_GPa": 164}, "ground_state": {"method": "r²SCAN+U", "program": "dft", "energy_above_hull_meV_per_atom": 21, "band_gap_eV": 3.06, "magnetic_order": "antiferromagnetic"}, "notes_on_the_results": {"notes": ["With 2% less and more volume (steps of 0.02 in ln V), and the shape and atoms relaxed, in the same magnetic order, the pressure changes by +3.43 and −3.15 GPa, which is a bulk modulus of 164 GPa. Each 1% of volume changes a by 0.32%, b by 0.33% and c by 0.34%.", "The r²SCAN+U gap changes by +96 meV when squeezed and by −93 meV when stretched, so dE/d ln V is −4.74 eV and dE/dP is 28.8 meV per GPa.", "The gap stays direct, so the least direct gap has nearly the same slope.", "The integral of the spin density's size, which is 0.61 μB per atom, changes by −0.15% when squeezed and by +0.15% when stretched, so d ln m/d ln V is 0.08."]}, "run_times": {"this_property": ["r²SCAN+U relaxation in a fixed cell, 6 runs (16 atoms, 216 k-points, spin-polarised): from 13 s (1 step) to 19 s (3 steps) on 16 vCPUs (Intel Xeon), summing to 91 s.", "r²SCAN+U single point with band energies, 3 runs (16 atoms, 216 k-points, bands at 32 k-points, spin-polarised): 5 to 13 s each on 16 vCPUs, summing to 28 s.", "Together these used 32 vCPU-minutes."]}}